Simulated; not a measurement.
{"formula": "Sc2MgN", "space_group": "P6_3/mmc", "property": "phonon-limited electrical resistivity", "method": {"name": "An attempt at harmonic phonons and their coupling to the electrons by linear response in r²SCAN, without spin–orbit coupling, and then at the Boltzmann equation, whose result our own script scales to the converged plasma energy", "program": "dft", "known_error": "In our tests it gave 0.35 to 1.6 times the measured resistivities of 37 compounds, and typically 0.85 times."}, "caution": "Some of these results are doubtful; see the notes after them.", "structure": {"cell": {"a": 3.217, "c": 15.913}, "sites": [["Sc", "4f", "1/3", "2/3", 0.5759], ["Mg", "2c", "1/3", "2/3", 0.25], ["N", "2a", 0, 0, 0]], "relaxed_in": "r²SCAN", "starting_structure": "a calculated one, made by putting other elements into a structure from the Materials Project or the Crystallography Open Database and relaxing it with the learned potential PET-OMat"}, "values": {"resistivity_300K_microohm_cm": null}, "ground_state": {"method": "r²SCAN", "program": "dft", "energy_above_hull_meV_per_atom": 48, "magnetic_order": "antiferromagnetic"}, "notes_on_the_results": {"notes": ["No value is given. The ground state has moments, which a run in PBEsol didn't keep, and this calculation is of the crystal without them.", "The run's numbers follow all the same. They may be far off.", "The DFT code relaxed the crystal again in r²SCAN, where its volume is 0.1% larger. Linear response gave its harmonic phonons and their coupling to the electrons, on a mesh that stands for a supercell 13 Å wide. The electrons' smearing of 0.4 eV, with which the phonons were calculated, can hide a weak charge-density wave. For the sums over the Fermi surface, the phonons and their coupling were interpolated onto a much denser mesh.", "By the Boltzmann equation, phonons give a perfect crystal 31.6 μΩ cm at 300 K, as the inverse of its mean conductivity. It is 24.0 in the plane of a and b, and 86.7 along c.", "Carriers, in r²SCAN: a plasma energy of 3.94 eV, 1.17 states per eV per atom at the Fermi level, and a root mean square speed of 0.30 × 10⁶ m/s. The plasma energy is a root mean square over directions. It is 4.52 in the plane of a and b, and 2.36 along c. The density of states is averaged over much less than 0.1 eV, and a mean over that range differs from it.", "Scattering: λ = 0.41, and λ_tr = 0.46 with each collision counted by how much it turns the current. Half of λ_tr comes from phonons under 25.9 meV. The lifetime, by Drude's formula, is 9.99 fs.", "In μΩ cm, the resistivity is 1207 λ_tr over the square of the plasma energy in eV, times 0.89 for how fully 300 K excites the phonons, and times 0.99 for the rest: the current favours the states that scatter least, and the bands change within kT of the Fermi level. With only the temperature and the phonons' excitation changed, as in Ziman's formula, it rises by 0.406% per K at 300 K, and falls to 3.26 μΩ cm at 77 K, where that formula errs high. Half of the resistivity at 77 K comes from phonons under 19.1 meV.", "The mean free path, weighted by the current, is 4.30 nm. A square wire 8 nm wide along the best of three directions at right angles would have 32.3 μΩ cm, if its walls scatter every electron diffusely. Wires in other directions may differ: in our two tests on cubic metals, they gave up to 7% more in NiAl, and about twice as much in ReO₃.", "By Drude's formula, the resistivity is scaled from the plasma energy on the Fermi surface's mesh to the converged one. The mean free path isn't scaled, and its change with the mesh isn't given. With an eighth of the points on the mesh for the Fermi surface, the resistivity comes out within 1%, and the wire's differs by under 1%. The full mesh's density of states is within 3% of the converged one. The phonons' own mesh wasn't refined. At q = (0, 0, 0.5) and q = (0.5, 0, 0.5) in the reciprocal axes of the cell that is given, where a distortion would double the primitive cell, the phonons are merely interpolated, so an instability there could be missed.", "The Fermi level lies on a narrow peak, where the density of states is 34% above its mean over about 0.2 eV either way. The smeared phonons don't feel that peak, and scattering would wash it out, so λ may be too high. Spin fluctuations are left out, and if they are strong here they would add to the resistivity.", "The remaining notes are on the crystal's structure and ground state.", "DFT often gives a metal weak moments that the real one lacks, so this one's may not be real."]}, "run_times": {"this_property": ["r²SCAN single point, 2 runs (8 atoms): 6 s (98 k-points) and 15 s (900 k-points) on 4 vCPUs (Intel Xeon).", "r²SCAN relaxation (8 atoms, 432 k-points, 4 steps): 14 s on 4 vCPUs (Intel Xeon).", "r²SCAN DFPT electron–phonon coupling with its ground state, Boltzmann resistivity and Eliashberg equations (8 atoms, 432 k-points, 16-point q-mesh, 8,192-point fine k- and q-mesh): 15 min on 60 vCPUs (Intel Xeon).", "Together these used 15 vCPU-hours."]}}